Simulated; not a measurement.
{"material": "amorphous SiO₂/largely crystalline HfO₂ with an oxide layer of 75% Po and 25% Ga", "family": "dipole layers between amorphous silica and largely crystalline hafnia", "design": {"dopant": "Po", "codopant": "Ga", "share": 25}, "added_cations_1e14_per_cm2": {"Ga": 1.81, "Po": 5.44}, "method": "Learned potentials made this structure. NEP89 quenched the two films, and PET-MAD relaxed them, and then, with every mass set to 25 u, melted the middle of the stack at 5000 K, held it at 3200 K for 4.5 ps, cooled it to 1400 K in 9 ps and then to 100 K, and relaxed it. r²SCAN at 500 eV (PAW, Γ point, dipole correction) then relaxed it for up to 12 steps, towards 0.12 eV/Å. Atoms tagged 0 stayed where the potentials put them, and those tagged 2 moved as one body. The undoped stacks' and crystalline oxides' values were calculated beforehand in the DFT code, with the same PAW files. A threshold shift is the vacuum step of a blank, which is the same stack with a layer of HfO₂, less this stack's.", "check_against_measurements": "This method missed its check: for six elements, differences between mean shifts were 0.32 V off, where 0.25 was allowed and predicting no change gives 0.44. That supports a large change's direction, and not its size. The other quantities are unchecked. No measured shift was compared for Ga. No measured shift was compared for Po.", "limits": "There is no silicon channel, gate metal or fixed charge, and the layer was put at the interface by hand. The potentials have no explicit long-range electrostatics. PET-MAD's energies favour large dipoles more than r²SCAN's do, so it probably exaggerates differences between layers. The slab's free faces can set its gap. The melt's height is fixed by an assumed volume for each oxide, which the added thickness mostly repeats.", "note": "This is one small glass. Its step scatters from glass to glass by 0.6 to 1.2 V, depending on the layer, so only the mean of many is a prediction. A state's shares are as the DFT code divides it among the atoms, and another division would give other shares.", "zero_of_the_shifts": "The blank only adds HfO₂ to HfO₂, which should shift nothing, yet its vacuum step lies 0.26 ± 0.05 V from that of the stack with no layer, for an unknown cause. So the zero of these shifts is unsure by about that much, and those from the blank were mostly more negative than the measured ones.", "threshold_shift_of_all_cells_V": {"mean": -0.705, "standard_error": 0.066, "cells": 123, "mean_from_the_stack_with_no_layer": -0.446}, "r2SCAN": {"vacuum_step_hafnia_less_silica_eV": -0.643, "slab_gap_eV": 3.035, "highest_filled_state_shares": {"O": 0.94, "Si": 0.0, "Hf": 0.05, "Po": 0.01, "Ga": 0.0}, "lowest_empty_state_shares": {"O": 0.48, "Si": 0.01, "Hf": 0.05, "Po": 0.46, "Ga": 0.01}, "threshold_shift_V": -0.411, "largest_force_left_eV_per_angstrom": 0.207, "dopants": {"Ga": {"effective_coordination_number": 4.32, "oxygen_bond_angstrom": 1.893, "share_of_its_oxygens_on_Si": 0.11, "share_of_its_oxygens_on_Hf": 0.89}, "Po": {"effective_coordination_number": 3.79, "oxygen_bond_angstrom": 2.092, "share_of_its_oxygens_on_Si": 0.25, "share_of_its_oxygens_on_Hf": 0.6}}, "Si_O_Si_bridges": 45, "oxygens_on_one_Si": 6, "O_O_bonds": 0}, "structure_from_the_learned_potentials": {"cell_angstrom": [10.5, 10.5, 29.0], "elements": "O Si O O O Si Si Si Si O O Si O O Si O O Si O O O Si O O O O O Si Si Si O O O O O Si O Si O Si O O O Si Si O O O Si Si O O Si O Si O O O O O O Si O O Si O O O O O O Si Hf O O Hf O Hf O Hf O O Hf O Hf O O O O O Hf Hf Hf O O Hf O O O Hf O Hf O Hf O O O O Hf Hf Hf Hf O Hf O O O Hf O O O O O Hf O Hf O O O O Hf O O O O Hf O O O O O Hf O O O O Po Ga Po O O O Po Ga O O O O O O Po Po Po O O O O", "tags": "00010110100001111010110111100011010001011100000110011110100001100101011122221121112222111111222122112222111122111222211221212211111221112122221111111111111111111111111", "positions_angstrom": [[9.705, 2.914, 5.113], [5.353, 4.503, 6.524], [2.316, 9.972, 5.638], [6.217, 3.386, 10.33], [0.91, 6.389, 7.454], [9.435, 6.361, 11.468], [3.79, 1.603, 13.425], [0.956, 6.766, 5.855], [1.367, 8.324, 11.003], [6.154, 0.969, 7.72], [7.594, 1.298, 5.552], [10.492, 2.656, 8.264], [0.578, 3.699, 7.168], [7.38, 8.514, 10.1], [4.727, 2.733, 10.657], [1.864, 7.32, 9.878], [1.51, 9.761, 10.209], [9.18, 1.547, 5.89], [5.538, 10.244, 9.949], [6.654, 5.392, 6.145], [6.606, 0.222, 16.377], [1.365, 10.031, 13.194], [1.204, 1.643, 8.642], [8.515, 3.7, 17.886], [5.932, 9.079, 12.33], [4.549, 1.895, 12.007], [9.961, 4.86, 11.781], [7.882, 5.614, 7.15], [3.874, 9.891, 6.175], [2.011, 6.292, 8.64], [10.491, 7.603, 11.603], [6.375, 6.104, 9.875], [5.508, 2.968, 6.007], [2.293, 5.675, 12.109], [10.183, 0.298, 5.54], [0.75, 9.684, 6.104], [4.953, 0.424, 5.472], [7.616, 7.105, 9.415], [9.308, 1.839, 7.489], [2.376, 4.546, 10.968], [9.815, 0.348, 9.87], [1.419, 3.269, 11.361], [0.666, 5.363, 5.032], [6.073, 1.426, 6.154], [3.725, 6.947, 6.337], [9.153, 5.271, 6.306], [5.13, 4.514, 8.145], [1.987, 4.885, 9.413], [10.308, 3.411, 11.139], [10.303, 4.247, 5.847], [4.221, 5.457, 5.88], [9.942, 3.407, 9.568], [0.736, 0.112, 9.08], [9.514, 2.189, 11.82], [6.322, 4.587, 9.243], [3.804, 10.355, 7.739], [7.822, 0.19, 11.457], [2.442, 7.147, 5.401], [4.506, 8.368, 6.1], [0.769, 9.697, 7.737], [0.193, 8.203, 5.638], [6.642, 9.658, 11.0], [10.418, 10.371, 12.474], [7.91, 7.113, 7.801], [4.909, 0.551, 8.689], [2.048, 8.759, 12.417], [7.689, 4.542, 8.372], [4.25, 1.87, 9.379], [3.37, 6.848, 7.933], [2.395, 0.761, 13.202], [8.977, 6.418, 9.942], [9.382, 0.612, 11.426], [0.963, 6.696, 23.53], [0.954, 2.694, 21.962], [0.962, 5.219, 22.146], [4.461, 1.442, 23.542], [6.009, 8.109, 16.737], [4.695, 6.584, 16.172], [2.712, 5.545, 23.962], [2.526, 5.227, 18.512], [6.52, 5.444, 16.6], [9.762, 8.617, 20.279], [6.21, 4.105, 22.436], [6.212, 0.294, 23.968], [0.959, 1.439, 23.542], [7.958, 10.472, 22.148], [9.724, 1.513, 19.982], [7.273, 1.074, 18.936], [2.573, 9.201, 20.346], [4.242, 6.288, 18.128], [8.064, 2.637, 19.706], [4.337, 2.644, 19.836], [7.961, 6.695, 23.533], [4.457, 7.943, 21.954], [0.961, 10.474, 22.14], [7.896, 4.184, 15.889], [2.709, 2.736, 23.916], [7.956, 2.695, 21.956], [4.305, 5.699, 14.216], [2.892, 10.453, 18.794], [6.213, 7.985, 23.91], [7.96, 1.444, 23.54], [4.462, 10.47, 22.153], [2.711, 4.103, 22.44], [2.686, 6.651, 20.033], [6.399, 7.113, 14.521], [3.539, 3.218, 17.931], [9.777, 4.074, 20.275], [6.21, 9.357, 22.438], [9.71, 9.36, 22.426], [6.153, 10.035, 18.33], [7.757, 7.172, 16.902], [1.608, 8.922, 17.9], [4.461, 6.69, 23.537], [2.704, 7.988, 23.907], [9.703, 2.739, 23.918], [7.956, 7.945, 21.947], [1.06, 7.931, 19.673], [3.621, 8.175, 15.533], [9.712, 5.55, 23.96], [4.46, 5.219, 22.147], [9.247, 8.376, 16.118], [9.711, 7.99, 23.897], [4.541, 7.527, 19.832], [4.457, 2.691, 21.957], [2.709, 9.356, 22.432], [2.754, 4.003, 20.23], [2.914, 5.238, 16.315], [7.942, 10.055, 14.226], [6.234, 6.572, 19.995], [7.851, 7.75, 19.925], [9.712, 0.295, 23.958], [6.211, 5.544, 23.96], [2.638, 1.417, 20.222], [0.973, 9.534, 14.725], [0.874, 2.471, 19.837], [2.706, 0.293, 23.961], [0.921, 3.779, 18.136], [7.96, 5.222, 22.145], [0.963, 7.944, 21.944], [6.208, 2.736, 23.911], [9.709, 4.107, 22.441], [6.162, 3.478, 20.227], [4.692, 0.975, 18.81], [4.879, 0.76, 14.242], [9.02, 5.828, 15.595], [9.949, 7.476, 14.457], [9.821, 4.944, 18.601], [5.878, 9.482, 14.459], [7.831, 8.818, 18.234], [1.268, 1.234, 18.123], [7.014, 4.302, 14.045], [2.206, 2.331, 16.656], [2.246, 9.158, 16.135], [8.497, 2.318, 15.369], [1.2, 6.713, 14.976], [3.043, 0.388, 16.558], [4.358, 9.016, 18.475], [6.237, 9.143, 20.29], [8.566, 6.367, 18.566], [8.586, 0.402, 15.98], [6.254, 5.819, 13.011], [2.398, 5.008, 14.254], [3.375, 2.898, 14.302], [0.713, 6.242, 18.559], [3.914, 4.098, 10.877], [8.271, 6.641, 12.554]]}, "structure_after_r2SCAN": {"cell_angstrom": [10.5, 10.5, 29.0], "elements": "O Si O O O Si Si Si Si O O Si O O Si O O Si O O O Si O O O O O Si Si Si O O O O O Si O Si O Si O O O Si Si O O O Si Si O O Si O Si O O O O O O Si O O Si O O O O O O Si Hf O O Hf O Hf O Hf O O Hf O Hf O O O O O Hf Hf Hf O O Hf O O O Hf O Hf O Hf O O O O Hf Hf Hf Hf O Hf O O O Hf O O O O O Hf O Hf O O O O Hf O O O O Hf O O O O O Hf O O O O Po Ga Po O O O Po Ga O O O O O O Po Po Po O O O O", "tags": "00010110100001111010110111100011010001011100000110011110100001100101011122221121112222111111222122112222111122111222211221212211111221112122221111111111111111111111111", "positions_angstrom": [[9.705, 2.914, 5.113], [5.353, 4.503, 6.524], [2.316, 9.972, 5.638], [6.225, 3.382, 10.316], [0.91, 6.389, 7.454], [9.477, 6.378, 11.459], [3.733, 1.693, 13.381], [0.956, 6.766, 5.855], [1.404, 8.344, 10.997], [6.154, 0.969, 7.72], [7.594, 1.298, 5.552], [10.492, 2.656, 8.264], [0.578, 3.699, 7.168], [7.415, 8.534, 10.065], [4.727, 2.753, 10.621], [1.897, 7.341, 9.866], [1.539, 9.781, 10.2], [9.18, 1.547, 5.89], [5.536, 10.242, 9.943], [6.654, 5.392, 6.145], [6.296, 0.307, 16.316], [1.361, 10.075, 13.175], [1.204, 1.643, 8.642], [8.503, 3.847, 17.821], [5.972, 9.033, 12.299], [4.494, 1.917, 11.954], [9.972, 4.867, 11.783], [7.882, 5.614, 7.15], [3.874, 9.891, 6.175], [2.011, 6.292, 8.64], [10.54, 7.608, 11.588], [6.401, 6.106, 9.888], [5.508, 2.968, 6.007], [2.322, 5.698, 12.083], [10.183, 0.298, 5.54], [0.75, 9.684, 6.104], [4.953, 0.424, 5.472], [7.639, 7.11, 9.413], [9.308, 1.839, 7.489], [2.391, 4.562, 10.958], [9.819, 0.346, 9.863], [1.437, 3.285, 11.358], [0.666, 5.363, 5.032], [6.073, 1.426, 6.154], [3.725, 6.947, 6.337], [9.153, 5.271, 6.306], [5.13, 4.514, 8.145], [1.962, 4.892, 9.411], [10.327, 3.419, 11.139], [10.303, 4.247, 5.847], [4.221, 5.457, 5.88], [9.95, 3.41, 9.569], [0.74, 0.114, 9.077], [9.542, 2.19, 11.818], [6.325, 4.592, 9.243], [3.804, 10.355, 7.739], [7.82, 0.201, 11.452], [2.442, 7.147, 5.401], [4.506, 8.368, 6.1], [0.769, 9.697, 7.737], [0.193, 8.203, 5.638], [6.653, 9.652, 10.983], [10.401, 10.349, 12.454], [7.91, 7.113, 7.801], [4.909, 0.551, 8.689], [2.074, 8.804, 12.411], [7.689, 4.542, 8.372], [4.251, 1.885, 9.344], [3.37, 6.848, 7.933], [2.342, 0.837, 13.166], [9.001, 6.424, 9.938], [9.378, 0.616, 11.417], [0.914, 6.82, 23.483], [0.906, 2.818, 21.915], [0.914, 5.343, 22.1], [4.412, 1.566, 23.496], [5.946, 8.212, 16.799], [4.638, 6.675, 16.239], [2.664, 5.669, 23.916], [2.469, 5.313, 18.496], [6.459, 5.556, 16.587], [9.712, 8.744, 20.23], [6.162, 4.229, 22.389], [6.164, 0.418, 23.922], [0.911, 1.563, 23.495], [7.91, 10.596, 22.101], [9.642, 1.58, 19.942], [7.426, 1.248, 18.327], [2.513, 9.31, 20.31], [4.228, 6.315, 18.17], [8.033, 2.724, 19.552], [4.283, 2.728, 19.805], [7.913, 6.819, 23.486], [4.409, 8.067, 21.908], [0.912, 10.598, 22.094], [7.798, 4.328, 15.82], [2.661, 2.86, 23.87], [7.908, 2.819, 21.91], [4.325, 5.865, 14.219], [2.846, 10.56, 18.776], [6.165, 8.109, 23.863], [7.912, 1.568, 23.494], [4.413, 10.594, 22.107], [2.662, 4.227, 22.394], [2.626, 6.748, 20.003], [6.56, 7.292, 14.59], [3.523, 3.258, 17.882], [9.692, 4.146, 20.19], [6.162, 9.481, 22.391], [9.661, 9.484, 22.38], [6.03, 10.046, 18.24], [7.743, 7.309, 16.837], [1.546, 9.037, 17.897], [4.413, 6.814, 23.491], [2.656, 8.112, 23.861], [9.655, 2.863, 23.872], [7.908, 8.069, 21.901], [1.01, 8.034, 19.659], [3.539, 8.224, 15.603], [9.663, 5.674, 23.914], [4.412, 5.343, 22.1], [9.321, 8.436, 16.163], [9.663, 8.114, 23.851], [4.484, 7.606, 19.831], [4.409, 2.815, 21.91], [2.661, 9.48, 22.386], [2.699, 4.1, 20.186], [2.869, 5.317, 16.314], [7.846, 10.114, 14.43], [6.205, 6.718, 20.012], [7.819, 7.91, 19.874], [9.664, 0.419, 23.911], [6.163, 5.668, 23.914], [2.576, 1.523, 20.171], [0.982, 9.602, 14.705], [0.793, 2.556, 19.81], [2.658, 0.417, 23.914], [0.89, 3.861, 18.088], [7.912, 5.346, 22.098], [0.915, 8.068, 21.897], [6.159, 2.86, 23.865], [9.66, 4.231, 22.395], [6.153, 3.459, 20.106], [4.724, 1.015, 18.9], [4.813, 0.866, 14.208], [8.972, 5.927, 15.55], [9.9, 7.632, 14.448], [9.768, 5.074, 18.535], [5.847, 9.602, 14.463], [7.808, 8.982, 18.156], [1.178, 1.325, 18.09], [6.97, 4.472, 13.956], [2.138, 2.419, 16.677], [2.195, 9.264, 16.151], [8.25, 2.4, 15.435], [1.112, 6.751, 14.849], [3.005, 0.488, 16.571], [4.26, 9.074, 18.445], [6.229, 9.309, 20.219], [8.514, 6.507, 18.517], [8.318, 0.62, 16.294], [6.291, 6.081, 13.04], [2.435, 5.132, 14.233], [3.286, 3.028, 14.182], [0.655, 6.339, 18.544], [3.93, 4.132, 10.824], [8.323, 6.702, 12.54]]}, "run_times": ["melt and quench of 2 cells with the learned potential PET-MAD, 64 runs (167 atoms): 2,151 to 11,276 s each on 4 vCPUs (AMD EPYC, Intel Xeon).", "r²SCAN relaxation, 127 runs (167 atoms): 520 to 3,984 s each on 16 vCPUs (AMD EPYC, Intel Xeon).", "HSE06 single point, 4 runs (167 atoms): 663 to 1,108 s each on 16 vCPUs (AMD EPYC, Intel Xeon)."]}